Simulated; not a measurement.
{"formula": "CaTi2Ir3", "space_group": "P4/mmm", "property": "relaxed structure and formation energy", "method": {"name": "r²SCAN", "program": "dft", "known_error": "On alloys and other crystals with few anions or none in our tests, it missed measured formation enthalpies by 0.05 eV per atom and volumes by 1.5% on average. Its competing phases and elements may have used any of our builds. Put on one zero, their energies agreed within 0.13 meV per atom in nine of ten, but about one magnetic run in fifty ended in another state."}, "notes": ["A learned potential took the relaxation's first steps, and DFT finished it. No distortion of lower symmetry was looked for, except any that an order of spins or orbitals brings, so the crystal may be unstable against one.", "The values with spin–orbit coupling rest on a further run, with no atom moved. All the others leave it out.", "The hull is built from a list of measured and predicted phases of these elements, in the same method. Most of those were relaxed by a learned potential and then loosely by DFT, which in a few left the potential's cell as it was.", "In our tests the cohesive energies of 22 transition metals missed by 0.4 eV per atom on average, and a compound carries its elements' errors in proportion.", "The states at the Fermi level are averaged over about 0.1 eV.", "A label such as Ir1 counts that element's sites, in the structure's order.", "The formation energy is relative to fcc Ca, ω-Ti (lower in r²SCAN than its usual form) and fcc Ir.", "Our list of phases has no other structure of this formula, so none was compared."], "values": {"formation_energy_eV_per_atom": -0.811, "energy_above_hull_meV_per_atom": 0, "cohesive_energy_eV_per_atom": 6.28, "band_gap_eV": 0.0, "states_at_fermi_level_per_eV_per_atom": 0.49, "unenhanced_sommerfeld_coefficient_mJ_per_K2_per_mol_of_atoms": 1.16, "density_g_per_cm3": 11.92, "volume_Å3_per_atom": 16.54, "magnetic_order": "none", "formation_energy_with_spin_orbit_eV_per_atom": -0.803, "band_gap_with_spin_orbit_eV": 0.0, "states_at_fermi_level_with_spin_orbit_per_eV_per_atom": 0.5, "dimensions_of_bonding": 3, "is_polar": false, "nearest_neighbours_Å": {"Ti–Ir": 2.57, "Ca–Ca": 3.06}, "neighbours": {"Ca": "4 Ca at 3.06 Å and 8 Ir at 3.12 Å [cuboctahedron]", "Ti": "8 Ir (4 at 2.57 and 4 at 2.74 Å) and 5 Ti (4 at 3.06 and 1 at 3.36 Å)", "Ir1": "8 Ti at 2.74 Å and 6 Ir (4 at 3.06 and 2 at 3.07 Å)", "Ir2": "4 Ti at 2.57 Å, 5 Ir (4 at 3.06 and 1 at 3.07 Å) and 4 Ca at 3.12 Å"}, "shortest_distances_of_other_pairs_Å": {"Ca–Ti": 3.64}, "lowest_mixture_of_other_formulas": [{"formula": "TiIr", "space_group": "Cmmm", "share_of_atoms": 0.5, "formation_energy_eV_per_atom": -0.957, "structure_is_from": "OQMD"}, {"formula": "Ca2TiIr3", "space_group": "P6_3/mmc", "share_of_atoms": 0.5, "formation_energy_eV_per_atom": -0.663, "structure_is_by_analogy": true}], "energy_above_that_mixture_meV_per_atom": -2}, "structure": {"cell": {"a": 3.055, "c": 10.632}, "sites": [["Ca", "1a", 0, 0, 0], ["Ti", "2g", 0, 0, 0.3421], ["Ir", "1d", 0.5, 0.5, 0.5], ["Ir", "2h", 0.5, 0.5, 0.2115]], "relaxed_in": "r²SCAN", "before_relaxation": {"source": "a calculated one from the Alexandria database", "space_group": "P4/mmm", "cell": {"a": 3.055, "c": 10.757}, "sites": [["Ca", "1a", 0, 0, 0], ["Ti", "2g", 0, 0, 0.3424], ["Ir", "1d", 0.5, 0.5, 0.5], ["Ir", "2h", 0.5, 0.5, 0.2088]]}}, "notes_on_the_results": {"notes": ["The relaxed crystal is itself among the listed phases, one from Alexandria.", "No lower state came from starting with parallel or opposed spins."]}, "run_times": {"relaxation_and_ground_state": ["The learned potential PET-MAD, first guess at the structure, which DFT may not use (6 atoms): 15 s on 4 vCPUs (Intel Xeon).", "r²SCAN single point, 13 runs: from 6 s (6 atoms, 384 k-points, light settings) to 27 s (12 atoms, 192 k-points, spin-polarised, light settings) on 4 vCPUs (AMD EPYC), summing to 2.8 min.", "r²SCAN relaxation (6 atoms, 392 k-points, 5 steps): 15 s on 4 vCPUs (AMD EPYC).", "r²SCAN single point with band energies (6 atoms, 486 k-points, bands at 207 k-points): 19 s on 4 vCPUs (AMD EPYC).", "r²SCAN single point with density of states (6 atoms, 200 k-points, 1,600-point k-mesh for the density of states): 12 s on 4 vCPUs (AMD EPYC).", "r²SCAN+SOC single point with density of states (6 atoms, 200 k-points, 1,600-point k-mesh for the density of states): 16 s on 16 vCPUs (AMD EPYC).", "Together these used 19 vCPU-minutes."]}}